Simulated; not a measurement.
{"formula": "MnAlP", "space_group": "Pnma", "property": "altermagnetism and spin splitting", "method": {"name": "r²SCAN", "program": "dft", "known_error": "Its classing of a given order agreed with a second analysis for all 137 antiferromagnets in our tests, so it is as sure as the calculated order and structure."}, "notes": ["These values belong to the calculated collinear order, which may well not be the real one, and another order would have others.", "In the calculated order, spins are opposed in all of the Mn–Mn pairs at 2.92 Å and in none at 3.34 Å. The real crystal's pattern can be another.", "The remaining notes are on the crystal's structure and ground state.", "r²SCAN can give a metal moments that are too large, or that the real one lacks, and can choose the wrong order."], "caution": "The crystal's structure or ground state is in some doubt; see the notes after the results.", "structure": {"cell": {"a": 6.265, "b": 3.34, "c": 7.53}, "sites": [["Mn", "4c", 0.1681, 0.25, 0.0751], ["Al", "4c", -0.0055, 0.25, 0.6543], ["P", "4c", 0.3128, 0.25, 0.3584]], "relaxed_in": "r²SCAN", "starting_structure": "a calculated one from the Alexandria database"}, "values": {"is_altermagnet": false, "largest_spin_moment_within_a_sphere_μB": 2.21, "best_other_order_less_best_altermagnet_meV_per_magnetic_atom": -41}, "ground_state": {"method": "r²SCAN", "program": "dft", "energy_above_hull_meV_per_atom": 217, "magnetic_order": "antiferromagnetic"}, "notes_on_the_results": {"notes": ["It isn't an altermagnet, since an inversion takes one spin's atoms to the other's, which makes the two spins' bands the same at every k-point. Of the orders that were searched, the best altermagnet lies 41 meV per Mn higher. That compares the best order of each sort on the structure and k-points of the search's rougher runs, and so leaves out what each gains by relaxing.", "The remaining notes are on the crystal's structure and ground state.", "The crystal's relaxation moved far from the starting structure."]}}